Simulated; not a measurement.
{"material": "amorphous Mg₀.₇Ba₀.₃O₁ on GaN", "family": "amorphous insulators on GaN and silicon carbide", "design": {"channel": "GaN", "host": "Mg", "guest": "Ba", "share": 0.3, "nitrogen": 0}, "what": "one periodic stack of amorphous Mg₀.₇Ba₀.₃O₁ and GaN(0001), with two interfaces", "formula": "Ba18Ga120Mg42H18N120O69", "method": "Quenched from the melt with the learned potential PET-MAD, and partly relaxed in r²SCAN with the channel's inner planes held. The barriers use this stack's line-up, HSE06 edges for the channel, and dielectric-dependent PBE0 edges for the vibrating glass. The channel is two mirrored halves, whose backs are capped with hydrogen and face each other across a gap.", "check_against_measurements": {"summary": "Barriers for holes were compared with 18 photoemission values from three groups, mostly of simple oxides on GaN. A change of insulator within one group's values was 0.63 eV off, against 1.03 eV for predicting no change, but among the metal oxides alone it was hardly better than predicting no change. Barriers for electrons failed the same check (1.6 eV off, no better than no change), and oxynitrides, the interface's own dipole and the other properties are unchecked.", "properties": {"barrier for holes": {"bar": "missed, with an error in a change of 0.63 eV, where 0.5 was allowed and predicting no change gives 1.03", "least_change_taken_as_resolved": "0.65 eV"}}, "failed": {"barrier for electrons": "an error in a change of 1.63 eV, against a bar of 0.50 and 1.60 for predicting no change"}}, "known_limit": "Against 12 measured cases on GaN and SiC, ten of this method's conduction edges were within about 0.8 eV, as often high as low. MgO's was about 3 eV too low, and that of an oxide of Al and Ti 1.5 eV too high. So a change in the barrier for electrons between insulators was no better than predicting none.", "caveats": ["By our own rule, a cell is partly crystallised if its cations' strongest Bragg peak is over half a perfect crystal's. Glassy ones have 0.15 to 0.4 of it, and some lie between.", "The hybrid's gaps of these glasses can miss those of real films by about 2 eV either way. Silica's is 9.9 eV against a measured 8.9 (Afanas'ev and Stesmans, 2000), and MgO's barriers on GaN are 2.3 eV for holes and 0.1 for electrons, against a measured 1.2 and 2.8 (Supardan and colleagues, 2019)."], "why_null": "On GaN, this method put the conduction edge about 3 eV too low for MgO, and 1.5 eV too high for an oxide of Al and Ti, so it gives no barrier for electrons for insulators like those.", "against_photoemission": "This very pair wasn't compared. In the check's MgO on GaN, the insulator's conduction edge over the channel's valence edge is 2.91 eV below one group's measured value, and the barrier for holes is 1.12 eV above one group's measured value. This design may miss by another amount.", "quench_ps": 13.8, "partly_crystallised": false, "strongest_bragg_peak_of_the_cations": 0.175, "barriers_ev": {"electrons": null, "holes": 0.194}, "r2scan_gap_at_one_k_point_ev": 1.71, "largest_force_left_ev_angstrom": 0.16, "structure_from_learned_potential": {"lattice_angstrom": [[9.567, 5.524, 0.0], [-9.567, 5.524, 0.0], [0.0, 0.0, 50.841]], "sites_fractional": [["Ga", 0.9945, 0.5032, 0.5516], ["Ga", 0.1694, 0.8333, 0.5443], ["Ga", 0.9988, 0.0005, 0.5556], ["Ga", 0.1645, 0.3351, 0.5531], ["Ga", 0.3366, 0.6724, 0.5531], ["Ga", 0.3222, 0.1607, 0.5535], ["Ga", 0.4959, 0.4947, 0.5452], ["Ga", 0.6649, 0.8326, 0.5539], ["Ga", 0.506, 0.0093, 0.5538], ["Ga", 0.6633, 0.335, 0.5523], ["Ga", 0.8346, 0.6623, 0.544], ["Ga", 0.8365, 0.1668, 0.5534], ["N", 0.168, 0.6657, 0.5384], ["N", 0.3347, 0.0011, 0.5387], ["N", 0.1597, 0.1643, 0.54], ["N", 0.3346, 0.5053, 0.5391], ["N", 0.5021, 0.8382, 0.5403], ["N", 0.4908, 0.3256, 0.5388], ["N", 0.6659, 0.6642, 0.5394], ["N", 0.8332, 0.9958, 0.5401], ["N", 0.672, 0.1725, 0.5395], ["N", 0.8272, 0.4951, 0.5367], ["N", 0.0003, 0.8341, 0.5396], ["N", 0.9998, 0.3385, 0.5397], ["Ga", 0.1669, 0.6643, 0.4998], ["Ga", 0.3367, 0.0028, 0.5002], ["Ga", 0.1656, 0.1664, 0.5017], ["Ga", 0.331, 0.5003, 0.5003], ["Ga", 0.5004, 0.8347, 0.5017], ["Ga", 0.4991, 0.3303, 0.5002], ["Ga", 0.6657, 0.6682, 0.4995], ["Ga", 0.8337, 0.0002, 0.5018], ["Ga", 0.6682, 0.1671, 0.5014], ["Ga", 0.8325, 0.4967, 0.4991], ["Ga", 0.0007, 0.8364, 0.4994], ["Ga", 0.9993, 0.3329, 0.5014], ["N", 0.0, 0.5, 0.4882], ["N", 0.1667, 0.8333, 0.4882], ["N", 0.0, 0.0, 0.4882], ["N", 0.1667, 0.3333, 0.4882], ["N", 0.3333, 0.6667, 0.4882], ["N", 0.3333, 0.1667, 0.4882], ["N", 0.5, 0.5, 0.4882], ["N", 0.6667, 0.8333, 0.4882], ["N", 0.5, 0.0, 0.4882], ["N", 0.6667, 0.3333, 0.4882], ["N", 0.8333, 0.6667, 0.4882], ["N", 0.8333, 0.1667, 0.4882], ["Ga", 0.0, 0.5, 0.4497], ["Ga", 0.1667, 0.8333, 0.4497], ["Ga", 0.0, 0.0, 0.4497], ["Ga", 0.1667, 0.3333, 0.4497], ["Ga", 0.3333, 0.6667, 0.4497], ["Ga", 0.3333, 0.1667, 0.4497], ["Ga", 0.5, 0.5, 0.4497], ["Ga", 0.6667, 0.8333, 0.4497], ["Ga", 0.5, 0.0, 0.4497], ["Ga", 0.6667, 0.3333, 0.4497], ["Ga", 0.8333, 0.6667, 0.4497], ["Ga", 0.8333, 0.1667, 0.4497], ["N", 0.1667, 0.6667, 0.4371], ["N", 0.3333, 1.0, 0.4371], ["N", 0.1667, 0.1667, 0.4371], ["N", 0.3333, 0.5, 0.4371], ["N", 0.5, 0.8333, 0.4371], ["N", 0.5, 0.3333, 0.4371], ["N", 0.6667, 0.6667, 0.4371], ["N", 0.8333, 1.0, 0.4371], ["N", 0.6667, 0.1667, 0.4371], ["N", 0.8333, 0.5, 0.4371], ["N", 0.0, 0.8333, 0.4371], ["N", 1.0, 0.3333, 0.4371], ["Ga", 0.1667, 0.6667, 0.3986], ["Ga", 0.3333, 1.0, 0.3986], ["Ga", 0.1667, 0.1667, 0.3986], ["Ga", 0.3333, 0.5, 0.3986], ["Ga", 0.5, 0.8333, 0.3986], ["Ga", 0.5, 0.3333, 0.3986], ["Ga", 0.6667, 0.6667, 0.3986], ["Ga", 0.8333, 1.0, 0.3986], ["Ga", 0.6667, 0.1667, 0.3986], ["Ga", 0.8333, 0.5, 0.3986], ["Ga", 0.0, 0.8333, 0.3986], ["Ga", 1.0, 0.3333, 0.3986], ["N", 0.0, 0.5, 0.386], ["N", 0.1667, 0.8333, 0.386], ["N", 0.0, 0.0, 0.386], ["N", 0.1667, 0.3333, 0.386], ["N", 0.3333, 0.6667, 0.386], ["N", 0.3333, 0.1667, 0.386], ["N", 0.5, 0.5, 0.386], ["N", 0.6667, 0.8333, 0.386], ["N", 0.5, 0.0, 0.386], ["N", 0.6667, 0.3333, 0.386], ["N", 0.8333, 0.6667, 0.386], ["N", 0.8333, 0.1667, 0.386], ["Ga", 0.0, 0.5, 0.3475], ["Ga", 0.1667, 0.8333, 0.3475], ["Ga", 0.0, 0.0, 0.3475], ["Ga", 0.1667, 0.3333, 0.3475], ["Ga", 0.3333, 0.6667, 0.3475], ["Ga", 0.3333, 0.1667, 0.3475], ["Ga", 0.5, 0.5, 0.3475], ["Ga", 0.6667, 0.8333, 0.3475], ["Ga", 0.5, 0.0, 0.3475], ["Ga", 0.6667, 0.3333, 0.3475], ["Ga", 0.8333, 0.6667, 0.3475], ["Ga", 0.8333, 0.1667, 0.3475], ["N", 0.1667, 0.6667, 0.3349], ["N", 0.3333, 1.0, 0.3349], ["N", 0.1667, 0.1667, 0.3349], ["N", 0.3333, 0.5, 0.3349], ["N", 0.5, 0.8333, 0.3349], ["N", 0.5, 0.3333, 0.3349], ["N", 0.6667, 0.6667, 0.3349], ["N", 0.8333, 1.0, 0.3349], ["N", 0.6667, 0.1667, 0.3349], ["N", 0.8333, 0.5, 0.3349], ["N", 0.0, 0.8333, 0.3349], ["N", 1.0, 0.3333, 0.3349], ["H", 0.3333, 1.0, 0.3149], ["H", 0.1667, 0.1667, 0.3149], ["H", 0.3333, 0.5, 0.3149], ["H", 0.5, 0.8333, 0.3149], ["H", 0.6667, 0.6667, 0.3149], ["H", 0.6667, 0.1667, 0.3149], ["H", 0.8333, 0.5, 0.3149], ["H", 0.0, 0.8333, 0.3149], ["H", 1.0, 0.3333, 0.3149], ["Ga", 0.9927, 0.4948, 0.0016], ["Ga", 0.1616, 0.8329, 0.9993], ["Ga", 0.9963, 0.994, 0.999], ["Ga", 0.1667, 0.3312, 0.9987], ["Ga", 0.3242, 0.6604, 0.9987], ["Ga", 0.3351, 0.1658, 0.0121], ["Ga", 0.4983, 0.5025, 0.9974], ["Ga", 0.67, 0.8306, 0.001], ["Ga", 0.5008, 0.9952, 0.9977], ["Ga", 0.6632, 0.3278, 0.997], ["Ga", 0.8286, 0.6632, 0.0009], ["Ga", 0.8317, 0.1641, 1.0], ["N", 0.1617, 0.6658, 0.0124], ["N", 0.3342, 0.996, 0.0125], ["N", 0.164, 0.1625, 0.013], ["N", 0.3303, 0.4977, 0.0119], ["N", 0.4964, 0.8277, 0.0116], ["N", 0.5018, 0.3354, 0.0121], ["N", 0.6626, 0.6622, 0.0135], ["N", 0.8351, 0.0, 0.013], ["N", 0.663, 0.1633, 0.0118], ["N", 0.8247, 0.493, 0.0128], ["N", 0.9971, 0.8312, 0.0132], ["N", 0.9996, 0.33, 0.0128], ["Ga", 0.1665, 0.6663, 0.0508], ["Ga", 0.3337, 0.9948, 0.052], ["Ga", 0.1618, 0.1663, 0.052], ["Ga", 0.3334, 0.5002, 0.0503], ["Ga", 0.4995, 0.8321, 0.0502], ["Ga", 0.5058, 0.3392, 0.0516], ["Ga", 0.6662, 0.6663, 0.0512], ["Ga", 0.8334, 0.0, 0.0511], ["Ga", 0.6662, 0.1665, 0.0503], ["Ga", 0.8322, 0.4991, 0.0509], ["Ga", 0.9996, 0.8331, 0.051], ["Ga", 0.9999, 0.3328, 0.0509], ["N", 0.0, 0.5, 0.0637], ["N", 0.1667, 0.8333, 0.0637], ["N", 0.0, 0.0, 0.0637], ["N", 0.1667, 0.3333, 0.0637], ["N", 0.3333, 0.6667, 0.0637], ["N", 0.3333, 0.1667, 0.0637], ["N", 0.5, 0.5, 0.0637], ["N", 0.6667, 0.8333, 0.0637], ["N", 0.5, 0.0, 0.0637], ["N", 0.6667, 0.3333, 0.0637], ["N", 0.8333, 0.6667, 0.0637], ["N", 0.8333, 0.1667, 0.0637], ["Ga", 0.0, 0.5, 0.1022], ["Ga", 0.1667, 0.8333, 0.1022], ["Ga", 0.0, 0.0, 0.1022], ["Ga", 0.1667, 0.3333, 0.1022], ["Ga", 0.3333, 0.6667, 0.1022], ["Ga", 0.3333, 0.1667, 0.1022], ["Ga", 0.5, 0.5, 0.1022], ["Ga", 0.6667, 0.8333, 0.1022], ["Ga", 0.5, 0.0, 0.1022], ["Ga", 0.6667, 0.3333, 0.1022], ["Ga", 0.8333, 0.6667, 0.1022], ["Ga", 0.8333, 0.1667, 0.1022], ["N", 0.1667, 0.6667, 0.1148], ["N", 0.3333, 1.0, 0.1148], ["N", 0.1667, 0.1667, 0.1148], ["N", 0.3333, 0.5, 0.1148], ["N", 0.5, 0.8333, 0.1148], ["N", 0.5, 0.3333, 0.1148], ["N", 0.6667, 0.6667, 0.1148], ["N", 0.8333, 1.0, 0.1148], ["N", 0.6667, 0.1667, 0.1148], ["N", 0.8333, 0.5, 0.1148], ["N", 0.0, 0.8333, 0.1148], ["N", 1.0, 0.3333, 0.1148], ["Ga", 0.1667, 0.6667, 0.1533], ["Ga", 0.3333, 1.0, 0.1533], ["Ga", 0.1667, 0.1667, 0.1533], ["Ga", 0.3333, 0.5, 0.1533], ["Ga", 0.5, 0.8333, 0.1533], ["Ga", 0.5, 0.3333, 0.1533], ["Ga", 0.6667, 0.6667, 0.1533], ["Ga", 0.8333, 1.0, 0.1533], ["Ga", 0.6667, 0.1667, 0.1533], ["Ga", 0.8333, 0.5, 0.1533], ["Ga", 0.0, 0.8333, 0.1533], ["Ga", 1.0, 0.3333, 0.1533], ["N", 0.0, 0.5, 0.1658], ["N", 0.1667, 0.8333, 0.1658], ["N", 0.0, 0.0, 0.1658], ["N", 0.1667, 0.3333, 0.1658], ["N", 0.3333, 0.6667, 0.1658], ["N", 0.3333, 0.1667, 0.1658], ["N", 0.5, 0.5, 0.1658], ["N", 0.6667, 0.8333, 0.1658], ["N", 0.5, 0.0, 0.1658], ["N", 0.6667, 0.3333, 0.1658], ["N", 0.8333, 0.6667, 0.1658], ["N", 0.8333, 0.1667, 0.1658], ["Ga", 0.0, 0.5, 0.2043], ["Ga", 0.1667, 0.8333, 0.2043], ["Ga", 0.0, 0.0, 0.2043], ["Ga", 0.1667, 0.3333, 0.2043], ["Ga", 0.3333, 0.6667, 0.2043], ["Ga", 0.3333, 0.1667, 0.2043], ["Ga", 0.5, 0.5, 0.2043], ["Ga", 0.6667, 0.8333, 0.2043], ["Ga", 0.5, 0.0, 0.2043], ["Ga", 0.6667, 0.3333, 0.2043], ["Ga", 0.8333, 0.6667, 0.2043], ["Ga", 0.8333, 0.1667, 0.2043], ["N", 0.1667, 0.6667, 0.2169], ["N", 0.3333, 1.0, 0.2169], ["N", 0.1667, 0.1667, 0.2169], ["N", 0.3333, 0.5, 0.2169], ["N", 0.5, 0.8333, 0.2169], ["N", 0.5, 0.3333, 0.2169], ["N", 0.6667, 0.6667, 0.2169], ["N", 0.8333, 1.0, 0.2169], ["N", 0.6667, 0.1667, 0.2169], ["N", 0.8333, 0.5, 0.2169], ["N", 0.0, 0.8333, 0.2169], ["N", 1.0, 0.3333, 0.2169], ["H", 0.3333, 1.0, 0.237], ["H", 0.1667, 0.1667, 0.237], ["H", 0.3333, 0.5, 0.237], ["H", 0.5, 0.8333, 0.237], ["H", 0.6667, 0.6667, 0.237], ["H", 0.6667, 0.1667, 0.237], ["H", 0.8333, 0.5, 0.237], ["H", 0.0, 0.8333, 0.237], ["H", 1.0, 0.3333, 0.237], ["O", 0.8089, 0.0611, 0.9135], ["O", 0.7539, 0.9133, 0.7088], ["Ba", 0.8061, 0.6602, 0.6159], ["Mg", 0.2653, 0.2683, 0.7504], ["Ba", 0.8923, 0.7498, 0.8109], ["Ba", 0.0425, 0.2196, 0.887], ["O", 0.6848, 0.8343, 0.9651], ["O", 0.8641, 0.2383, 0.8616], ["O", 0.7094, 0.6766, 0.6593], ["O", 0.9387, 0.7482, 0.6981], ["Mg", 0.2838, 0.5142, 0.6104], ["Mg", 0.7175, 0.1215, 0.8869], ["O", 0.419, 0.9745, 0.6901], ["Mg", 0.7511, 0.3336, 0.7447], ["Mg", 0.7156, 0.8575, 0.6689], ["O", 0.3752, 0.7328, 0.8167], ["Mg", 0.706, 0.6082, 0.7643], ["Mg", 0.0363, 0.5471, 0.8943], ["O", 0.1259, 0.7992, 0.6251], ["Ba", 0.3339, 0.4851, 0.9251], ["Mg", 0.0238, 0.2971, 0.759], ["Mg", 0.7889, 0.581, 0.6797], ["Mg", 0.3894, 0.2922, 0.6494], ["O", 0.2153, 0.6242, 0.8768], ["O", 0.4189, 0.2491, 0.7362], ["Mg", 0.8724, 0.1002, 0.7267], ["O", 0.8723, 0.7954, 0.7582], ["O", 0.2051, 0.114, 0.6433], ["O", 0.6266, 0.6172, 0.7297], ["Ba", 0.634, 0.2025, 0.6799], ["Ba", 0.0728, 0.2264, 0.6277], ["Mg", 0.3758, 0.7816, 0.6853], ["O", 0.189, 0.6948, 0.763], ["Mg", 0.8248, 0.5046, 0.9469], ["O", 0.308, 0.1293, 0.5883], ["Mg", 0.4939, 0.2006, 0.6029], ["Mg", 0.45, 0.1952, 0.7724], ["Ba", 0.3738, 0.1517, 0.8666], ["Mg", 0.3239, 0.6385, 0.7532], ["Mg", 0.1438, 0.6608, 0.603], ["O", 0.8307, 0.5037, 0.7702], ["Ba", 0.9073, 0.1281, 0.8182], ["O", 0.0844, 0.6756, 0.8154], ["Mg", 0.8227, 0.9789, 0.6035], ["O", 0.8262, 0.6616, 0.9653], ["O", 0.3748, 0.4507, 0.6339], ["Mg", 0.1333, 0.6638, 0.9509], ["O", 0.5336, 0.7367, 0.92], ["O", 0.0035, 0.9905, 0.9625], ["O", 0.3647, 0.2492, 0.9124], ["O", 0.8372, 0.8099, 0.9158], ["O", 0.3815, 0.687, 0.717], ["Mg", 0.8515, 0.6511, 0.899], ["O", 0.6667, 0.812, 0.5892], ["Mg", 0.5134, 0.9064, 0.8392], ["Mg", 0.6667, 0.1475, 0.9444], ["Ba", 0.0064, 0.5963, 0.7219], ["O", 0.9909, 0.9673, 0.5917], ["Mg", 0.2176, 0.0986, 0.807], ["O", 0.9812, 0.4879, 0.9655], ["Mg", 0.8432, 0.9983, 0.9472], ["O", 0.3303, 0.2657, 0.7863], ["Ba", 0.3846, 0.8491, 0.8994], ["O", 0.0696, 0.1461, 0.738], ["O", 0.161, 0.3129, 0.963], ["O", 0.3197, 0.6807, 0.5887], ["O", 0.5095, 0.9855, 0.9615], ["O", 0.8353, 0.1639, 0.9636], ["Ba", 0.1723, 0.9365, 0.6774], ["O", 0.8475, 0.0848, 0.7658], ["O", 0.5054, 0.754, 0.6642], ["Mg", 0.8228, 0.7816, 0.7212], ["O", 0.2173, 0.2012, 0.841], ["O", 0.0224, 0.3776, 0.7943], ["O", 0.6951, 0.514, 0.9193], ["O", 0.603, 0.1729, 0.9086], ["Ba", 0.2288, 0.4426, 0.6991], ["Mg", 0.2636, 0.8107, 0.7961], ["Mg", 0.0274, 0.5521, 0.7838], ["O", 0.5309, 0.2373, 0.6399], ["Mg", 0.2237, 0.7135, 0.8441], ["O", 0.1226, 0.5141, 0.6285], ["O", 0.0206, 0.9947, 0.8007], ["O", 0.6109, 0.927, 0.8728], ["Mg", 0.5064, 0.808, 0.9533], ["O", 0.6527, 0.3714, 0.5867], ["Mg", 0.9767, 0.8118, 0.9448], ["Ba", 0.311, 0.4423, 0.8117], ["O", 0.3173, 0.0061, 0.789], ["O", 0.6592, 0.3146, 0.9602], ["Mg", 0.0674, 0.6198, 0.6516], ["Mg", 0.5538, 0.7714, 0.7969], ["Mg", 0.1649, 0.9909, 0.612], ["O", 0.8591, 0.1563, 0.5884], ["Mg", 0.9646, 0.9926, 0.7647], ["O", 0.4333, 0.4071, 0.6836], ["Ba", 0.8256, 0.3401, 0.6153], ["Mg", 0.0037, 0.3345, 0.9506], ["Mg", 0.5055, 0.5763, 0.6601], ["O", 0.3107, 0.6697, 0.9621], ["O", 0.1574, 0.8447, 0.9632], ["O", 0.6026, 0.1597, 0.7608], ["Mg", 0.5384, 0.4196, 0.7157], ["O", 0.5206, 0.0506, 0.5882], ["O", 0.0041, 0.6595, 0.9231], ["O", 0.1732, 0.6787, 0.6828], ["O", 0.5013, 0.5062, 0.9621], ["Mg", 0.6546, 0.0267, 0.7744], ["O", 0.6489, 0.9651, 0.8107], ["O", 0.905, 0.3003, 0.7285], ["Mg", 0.5663, 0.3201, 0.9215], ["O", 0.2352, 0.4339, 0.7512], ["O", 0.7929, 0.9983, 0.6404], ["O", 0.9724, 0.5629, 0.5837], ["Mg", 0.576, 0.7664, 0.7278], ["O", 0.3494, 0.9174, 0.8534], ["O", 0.0553, 0.4058, 0.9156], ["O", 0.7193, 0.4235, 0.7093], ["O", 0.1889, 0.3567, 0.5873], ["O", 0.9068, 0.5788, 0.8698], ["O", 0.6143, 0.6325, 0.7964], ["Ba", 0.3743, 0.9489, 0.7384], ["Mg", 0.6701, 0.66, 0.9424], ["Ba", 0.8624, 0.4223, 0.8344], ["O", 0.8655, 0.5213, 0.6512], ["Ba", 0.272, 0.1373, 0.9535], ["O", 0.5184, 0.8236, 0.7612], ["Mg", 0.7003, 0.8648, 0.8999], ["Ba", 0.5109, 0.8789, 0.621]]}, "structure_after_r2scan": {"lattice_angstrom": [[9.567, 5.524, 0.0], [-9.567, 5.524, 0.0], [0.0, 0.0, 50.841]], "sites_fractional": [["Ga", 0.995, 0.5092, 0.55], ["Ga", 0.1677, 0.8341, 0.5453], ["Ga", 0.9983, 0.0016, 0.5547], ["Ga", 0.1667, 0.337, 0.5543], ["Ga", 0.3349, 0.6735, 0.5532], ["Ga", 0.322, 0.1616, 0.5525], ["Ga", 0.5015, 0.4981, 0.5466], ["Ga", 0.6668, 0.8315, 0.5539], ["Ga", 0.5052, 0.009, 0.5545], ["Ga", 0.6611, 0.3334, 0.5516], ["Ga", 0.851, 0.6579, 0.5511], ["Ga", 0.8359, 0.1711, 0.5536], ["N", 0.1688, 0.6676, 0.5377], ["N", 0.3352, 0.0009, 0.5388], ["N", 0.1596, 0.1673, 0.5398], ["N", 0.3377, 0.5071, 0.5399], ["N", 0.5026, 0.8378, 0.5406], ["N", 0.4902, 0.3268, 0.5385], ["N", 0.6764, 0.6645, 0.5414], ["N", 0.8328, 0.9998, 0.5403], ["N", 0.6696, 0.1706, 0.5394], ["N", 0.8251, 0.4905, 0.536], ["N", 0.0006, 0.8366, 0.5391], ["N", 0.0023, 0.3422, 0.5404], ["Ga", 0.1673, 0.6654, 0.4997], ["Ga", 0.3362, 0.002, 0.5005], ["Ga", 0.1651, 0.1666, 0.5017], ["Ga", 0.3319, 0.5005, 0.501], ["Ga", 0.5007, 0.8349, 0.502], ["Ga", 0.499, 0.3311, 0.5003], ["Ga", 0.6693, 0.6683, 0.5012], ["Ga", 0.8336, 0.0006, 0.502], ["Ga", 0.6678, 0.1671, 0.5016], ["Ga", 0.8318, 0.4982, 0.4992], ["Ga", 0.9988, 0.835, 0.5003], ["Ga", 0.9997, 0.3337, 0.5018], ["N", 0.0, 0.5, 0.4882], ["N", 0.1667, 0.8333, 0.4882], ["N", 0.0, 0.0, 0.4882], ["N", 0.1667, 0.3333, 0.4882], ["N", 0.3333, 0.6667, 0.4882], ["N", 0.3333, 0.1667, 0.4882], ["N", 0.5, 0.5, 0.4882], ["N", 0.6667, 0.8333, 0.4882], ["N", 0.5, 0.0, 0.4882], ["N", 0.6667, 0.3333, 0.4882], ["N", 0.8333, 0.6667, 0.4882], ["N", 0.8333, 0.1667, 0.4882], ["Ga", 0.0, 0.5, 0.4497], ["Ga", 0.1667, 0.8333, 0.4497], ["Ga", 0.0, 0.0, 0.4497], ["Ga", 0.1667, 0.3333, 0.4497], ["Ga", 0.3333, 0.6667, 0.4497], ["Ga", 0.3333, 0.1667, 0.4497], ["Ga", 0.5, 0.5, 0.4497], ["Ga", 0.6667, 0.8333, 0.4497], ["Ga", 0.5, 0.0, 0.4497], ["Ga", 0.6667, 0.3333, 0.4497], ["Ga", 0.8333, 0.6667, 0.4497], ["Ga", 0.8333, 0.1667, 0.4497], ["N", 0.1667, 0.6667, 0.4371], ["N", 0.3333, 1.0, 0.4371], ["N", 0.1667, 0.1667, 0.4371], ["N", 0.3333, 0.5, 0.4371], ["N", 0.5, 0.8333, 0.4371], ["N", 0.5, 0.3333, 0.4371], ["N", 0.6667, 0.6667, 0.4371], ["N", 0.8333, 1.0, 0.4371], ["N", 0.6667, 0.1667, 0.4371], ["N", 0.8333, 0.5, 0.4371], ["N", 0.0, 0.8333, 0.4371], ["N", 1.0, 0.3333, 0.4371], ["Ga", 0.1667, 0.6667, 0.3986], ["Ga", 0.3333, 1.0, 0.3986], ["Ga", 0.1667, 0.1667, 0.3986], ["Ga", 0.3333, 0.5, 0.3986], ["Ga", 0.5, 0.8333, 0.3986], ["Ga", 0.5, 0.3333, 0.3986], ["Ga", 0.6667, 0.6667, 0.3986], ["Ga", 0.8333, 1.0, 0.3986], ["Ga", 0.6667, 0.1667, 0.3986], ["Ga", 0.8333, 0.5, 0.3986], ["Ga", 0.0, 0.8333, 0.3986], ["Ga", 1.0, 0.3333, 0.3986], ["N", 0.0, 0.5, 0.386], ["N", 0.1667, 0.8333, 0.386], ["N", 0.0, 0.0, 0.386], ["N", 0.1667, 0.3333, 0.386], ["N", 0.3333, 0.6667, 0.386], ["N", 0.3333, 0.1667, 0.386], ["N", 0.5, 0.5, 0.386], ["N", 0.6667, 0.8333, 0.386], ["N", 0.5, 0.0, 0.386], ["N", 0.6667, 0.3333, 0.386], ["N", 0.8333, 0.6667, 0.386], ["N", 0.8333, 0.1667, 0.386], ["Ga", 0.0, 0.5, 0.3475], ["Ga", 0.1667, 0.8333, 0.3475], ["Ga", 0.0, 0.0, 0.3475], ["Ga", 0.1667, 0.3333, 0.3475], ["Ga", 0.3333, 0.6667, 0.3475], ["Ga", 0.3333, 0.1667, 0.3475], ["Ga", 0.5, 0.5, 0.3475], ["Ga", 0.6667, 0.8333, 0.3475], ["Ga", 0.5, 0.0, 0.3475], ["Ga", 0.6667, 0.3333, 0.3475], ["Ga", 0.8333, 0.6667, 0.3475], ["Ga", 0.8333, 0.1667, 0.3475], ["N", 0.1667, 0.6667, 0.3349], ["N", 0.3333, 1.0, 0.3349], ["N", 0.1667, 0.1667, 0.3349], ["N", 0.3333, 0.5, 0.3349], ["N", 0.5, 0.8333, 0.3349], ["N", 0.5, 0.3333, 0.3349], ["N", 0.6667, 0.6667, 0.3349], ["N", 0.8333, 1.0, 0.3349], ["N", 0.6667, 0.1667, 0.3349], ["N", 0.8333, 0.5, 0.3349], ["N", 0.0, 0.8333, 0.3349], ["N", 1.0, 0.3333, 0.3349], ["H", 0.3333, 1.0, 0.3149], ["H", 0.1667, 0.1667, 0.3149], ["H", 0.3333, 0.5, 0.3149], ["H", 0.5, 0.8333, 0.3149], ["H", 0.6667, 0.6667, 0.3149], ["H", 0.6667, 0.1667, 0.3149], ["H", 0.8333, 0.5, 0.3149], ["H", 0.0, 0.8333, 0.3149], ["H", 1.0, 0.3333, 0.3149], ["Ga", 0.9954, 0.4969, 0.0015], ["Ga", 0.164, 0.8343, 0.9991], ["Ga", 0.9985, 0.9955, 0.9994], ["Ga", 0.1688, 0.3336, 0.9987], ["Ga", 0.3268, 0.6624, 0.9987], ["Ga", 0.337, 0.1668, 0.0116], ["Ga", 0.5008, 0.5053, 0.9973], ["Ga", 0.6732, 0.8326, 0.0012], ["Ga", 0.5036, 0.9971, 0.998], ["Ga", 0.6661, 0.3307, 0.9974], ["Ga", 0.8311, 0.6651, 0.001], ["Ga", 0.8345, 0.1667, 0.0001], ["N", 0.1643, 0.6676, 0.0125], ["N", 0.3365, 0.9974, 0.0125], ["N", 0.1663, 0.1645, 0.013], ["N", 0.3327, 0.4997, 0.012], ["N", 0.4992, 0.8293, 0.0117], ["N", 0.5034, 0.3372, 0.012], ["N", 0.6652, 0.664, 0.0136], ["N", 0.8376, 0.0024, 0.0131], ["N", 0.6656, 0.1656, 0.012], ["N", 0.8277, 0.4952, 0.0129], ["N", 0.9997, 0.8328, 0.0133], ["N", 0.0022, 0.3323, 0.0129], ["Ga", 0.1667, 0.6665, 0.0507], ["Ga", 0.3339, 0.9951, 0.0518], ["Ga", 0.1623, 0.1666, 0.0518], ["Ga", 0.3336, 0.5005, 0.0502], ["Ga", 0.4997, 0.8322, 0.0502], ["Ga", 0.5058, 0.3393, 0.0514], ["Ga", 0.6664, 0.6664, 0.0511], ["Ga", 0.8337, 0.0004, 0.0511], ["Ga", 0.6666, 0.1668, 0.0503], ["Ga", 0.8325, 0.4994, 0.0509], ["Ga", 0.9998, 0.8332, 0.051], ["Ga", 0.0002, 0.3331, 0.0509], ["N", 0.0, 0.5, 0.0637], ["N", 0.1667, 0.8333, 0.0637], ["N", 0.0, 0.0, 0.0637], ["N", 0.1667, 0.3333, 0.0637], ["N", 0.3333, 0.6667, 0.0637], ["N", 0.3333, 0.1667, 0.0637], ["N", 0.5, 0.5, 0.0637], ["N", 0.6667, 0.8333, 0.0637], ["N", 0.5, 0.0, 0.0637], ["N", 0.6667, 0.3333, 0.0637], ["N", 0.8333, 0.6667, 0.0637], ["N", 0.8333, 0.1667, 0.0637], ["Ga", 0.0, 0.5, 0.1022], ["Ga", 0.1667, 0.8333, 0.1022], ["Ga", 0.0, 0.0, 0.1022], ["Ga", 0.1667, 0.3333, 0.1022], ["Ga", 0.3333, 0.6667, 0.1022], ["Ga", 0.3333, 0.1667, 0.1022], ["Ga", 0.5, 0.5, 0.1022], ["Ga", 0.6667, 0.8333, 0.1022], ["Ga", 0.5, 0.0, 0.1022], ["Ga", 0.6667, 0.3333, 0.1022], ["Ga", 0.8333, 0.6667, 0.1022], ["Ga", 0.8333, 0.1667, 0.1022], ["N", 0.1667, 0.6667, 0.1148], ["N", 0.3333, 1.0, 0.1148], ["N", 0.1667, 0.1667, 0.1148], ["N", 0.3333, 0.5, 0.1148], ["N", 0.5, 0.8333, 0.1148], ["N", 0.5, 0.3333, 0.1148], ["N", 0.6667, 0.6667, 0.1148], ["N", 0.8333, 1.0, 0.1148], ["N", 0.6667, 0.1667, 0.1148], ["N", 0.8333, 0.5, 0.1148], ["N", 0.0, 0.8333, 0.1148], ["N", 1.0, 0.3333, 0.1148], ["Ga", 0.1667, 0.6667, 0.1533], ["Ga", 0.3333, 1.0, 0.1533], ["Ga", 0.1667, 0.1667, 0.1533], ["Ga", 0.3333, 0.5, 0.1533], ["Ga", 0.5, 0.8333, 0.1533], ["Ga", 0.5, 0.3333, 0.1533], ["Ga", 0.6667, 0.6667, 0.1533], ["Ga", 0.8333, 1.0, 0.1533], ["Ga", 0.6667, 0.1667, 0.1533], ["Ga", 0.8333, 0.5, 0.1533], ["Ga", 0.0, 0.8333, 0.1533], ["Ga", 1.0, 0.3333, 0.1533], ["N", 0.0, 0.5, 0.1658], ["N", 0.1667, 0.8333, 0.1658], ["N", 0.0, 0.0, 0.1658], ["N", 0.1667, 0.3333, 0.1658], ["N", 0.3333, 0.6667, 0.1658], ["N", 0.3333, 0.1667, 0.1658], ["N", 0.5, 0.5, 0.1658], ["N", 0.6667, 0.8333, 0.1658], ["N", 0.5, 0.0, 0.1658], ["N", 0.6667, 0.3333, 0.1658], ["N", 0.8333, 0.6667, 0.1658], ["N", 0.8333, 0.1667, 0.1658], ["Ga", 0.0, 0.5, 0.2043], ["Ga", 0.1667, 0.8333, 0.2043], ["Ga", 0.0, 0.0, 0.2043], ["Ga", 0.1667, 0.3333, 0.2043], ["Ga", 0.3333, 0.6667, 0.2043], ["Ga", 0.3333, 0.1667, 0.2043], ["Ga", 0.5, 0.5, 0.2043], ["Ga", 0.6667, 0.8333, 0.2043], ["Ga", 0.5, 0.0, 0.2043], ["Ga", 0.6667, 0.3333, 0.2043], ["Ga", 0.8333, 0.6667, 0.2043], ["Ga", 0.8333, 0.1667, 0.2043], ["N", 0.1667, 0.6667, 0.2169], ["N", 0.3333, 1.0, 0.2169], ["N", 0.1667, 0.1667, 0.2169], ["N", 0.3333, 0.5, 0.2169], ["N", 0.5, 0.8333, 0.2169], ["N", 0.5, 0.3333, 0.2169], ["N", 0.6667, 0.6667, 0.2169], ["N", 0.8333, 1.0, 0.2169], ["N", 0.6667, 0.1667, 0.2169], ["N", 0.8333, 0.5, 0.2169], ["N", 0.0, 0.8333, 0.2169], ["N", 1.0, 0.3333, 0.2169], ["H", 0.3333, 1.0, 0.237], ["H", 0.1667, 0.1667, 0.237], ["H", 0.3333, 0.5, 0.237], ["H", 0.5, 0.8333, 0.237], ["H", 0.6667, 0.6667, 0.237], ["H", 0.6667, 0.1667, 0.237], ["H", 0.8333, 0.5, 0.237], ["H", 0.0, 0.8333, 0.237], ["H", 1.0, 0.3333, 0.237], ["O", 0.8272, 0.0705, 0.9136], ["O", 0.7713, 0.9496, 0.7094], ["Ba", 0.8106, 0.6945, 0.6192], ["Mg", 0.2884, 0.309, 0.7555], ["Ba", 0.922, 0.7822, 0.8207], ["Ba", 0.0609, 0.2302, 0.8864], ["O", 0.6911, 0.8382, 0.9655], ["O", 0.8799, 0.2598, 0.863], ["O", 0.7064, 0.6969, 0.6614], ["O", 0.9464, 0.7745, 0.6946], ["Mg", 0.2633, 0.5208, 0.6107], ["Mg", 0.7357, 0.1355, 0.8879], ["O", 0.4026, 0.9832, 0.6932], ["Mg", 0.7738, 0.369, 0.746], ["Mg", 0.7199, 0.883, 0.6701], ["O", 0.3955, 0.7541, 0.8183], ["Mg", 0.7609, 0.6647, 0.7656], ["Mg", 0.046, 0.5562, 0.8938], ["O", 0.1195, 0.8177, 0.6258], ["Ba", 0.3416, 0.4975, 0.9238], ["Mg", 0.0386, 0.3253, 0.7628], ["Mg", 0.7901, 0.6002, 0.6808], ["Mg", 0.3847, 0.3185, 0.649], ["O", 0.2314, 0.6426, 0.8784], ["O", 0.441, 0.2914, 0.7403], ["Mg", 0.8909, 0.134, 0.729], ["O", 0.9317, 0.8355, 0.7526], ["O", 0.2016, 0.1381, 0.6423], ["O", 0.6557, 0.6605, 0.7324], ["Ba", 0.5954, 0.2344, 0.6839], ["Ba", 0.0559, 0.2384, 0.6307], ["Mg", 0.373, 0.793, 0.6882], ["O", 0.2111, 0.7337, 0.7658], ["Mg", 0.8314, 0.5093, 0.9469], ["O", 0.3046, 0.132, 0.5872], ["Mg", 0.4862, 0.2031, 0.6026], ["Mg", 0.4751, 0.2367, 0.7761], ["Ba", 0.4036, 0.1823, 0.8653], ["Mg", 0.3436, 0.6748, 0.7561], ["Mg", 0.1285, 0.6812, 0.6023], ["O", 0.8579, 0.5388, 0.7715], ["Ba", 0.9139, 0.1395, 0.8197], ["O", 0.1065, 0.7049, 0.8179], ["Mg", 0.822, 0.9931, 0.6023], ["O", 0.8306, 0.6643, 0.9656], ["O", 0.3604, 0.4792, 0.6375], ["Mg", 0.1382, 0.6648, 0.9503], ["O", 0.544, 0.7462, 0.9203], ["O", 0.0063, 0.9922, 0.963], ["O", 0.3742, 0.2581, 0.912], ["O", 0.8444, 0.8141, 0.9163], ["O", 0.3932, 0.7021, 0.7193], ["Mg", 0.8571, 0.6557, 0.8994], ["O", 0.6659, 0.8197, 0.5896], ["Mg", 0.5282, 0.9266, 0.8406], ["Mg", 0.6717, 0.1536, 0.9456], ["Ba", 0.0204, 0.6495, 0.7257], ["O", 0.9863, 0.9761, 0.5911], ["Mg", 0.2344, 0.1288, 0.8098], ["O", 0.9859, 0.4905, 0.9656], ["Mg", 0.849, 0.003, 0.9476], ["O", 0.3534, 0.3044, 0.7916], ["Ba", 0.4025, 0.8708, 0.9008], ["O", 0.0944, 0.1896, 0.7412], ["O", 0.165, 0.3163, 0.963], ["O", 0.3031, 0.6866, 0.5883], ["O", 0.5164, 0.9884, 0.962], ["O", 0.8403, 0.1684, 0.9639], ["Ba", 0.1733, 0.9475, 0.6738], ["O", 0.8628, 0.1071, 0.7677], ["O", 0.5116, 0.7834, 0.6665], ["Mg", 0.8438, 0.8199, 0.7192], ["O", 0.2196, 0.2131, 0.8455], ["O", 0.0319, 0.4033, 0.7983], ["O", 0.7007, 0.5178, 0.9196], ["O", 0.6136, 0.1788, 0.9098], ["Ba", 0.22, 0.4564, 0.7048], ["Mg", 0.2866, 0.8462, 0.7991], ["Mg", 0.049, 0.5861, 0.7861], ["O", 0.5212, 0.2547, 0.6393], ["Mg", 0.2403, 0.7351, 0.8462], ["O", 0.0912, 0.5191, 0.6245], ["O", 0.0394, 0.019, 0.8021], ["O", 0.6288, 0.941, 0.8733], ["Mg", 0.5123, 0.8107, 0.9538], ["O", 0.6486, 0.3733, 0.5858], ["Mg", 0.9819, 0.8144, 0.9452], ["Ba", 0.2928, 0.4673, 0.8143], ["O", 0.3449, 0.0455, 0.7934], ["O", 0.664, 0.3199, 0.9608], ["Mg", 0.0565, 0.6173, 0.653], ["Mg", 0.5831, 0.8057, 0.7979], ["Mg", 0.1591, 0.0102, 0.6114], ["O", 0.8537, 0.171, 0.5889], ["Mg", 0.9894, 0.0195, 0.7657], ["O", 0.4523, 0.4252, 0.6851], ["Ba", 0.8028, 0.3415, 0.6178], ["Mg", 0.0087, 0.338, 0.9499], ["Mg", 0.5021, 0.5986, 0.6637], ["O", 0.3157, 0.673, 0.9622], ["O", 0.1616, 0.8459, 0.9632], ["O", 0.6227, 0.1963, 0.7624], ["Mg", 0.5576, 0.4617, 0.7195], ["O", 0.5178, 0.0524, 0.589], ["O", 0.0065, 0.6615, 0.9233], ["O", 0.1714, 0.6648, 0.6833], ["O", 0.505, 0.5128, 0.9621], ["Mg", 0.6701, 0.0586, 0.7753], ["O", 0.6596, 0.0003, 0.8119], ["O", 0.9312, 0.3371, 0.7316], ["Mg", 0.5723, 0.3245, 0.9226], ["O", 0.2528, 0.4696, 0.7585], ["O", 0.7983, 0.0102, 0.6397], ["O", 0.9685, 0.6224, 0.5776], ["Mg", 0.5921, 0.7985, 0.7293], ["O", 0.3664, 0.9393, 0.8552], ["O", 0.0705, 0.42, 0.9159], ["O", 0.7353, 0.458, 0.7121], ["O", 0.1875, 0.358, 0.5887], ["O", 0.9183, 0.5956, 0.8692], ["O", 0.6881, 0.7067, 0.7982], ["Ba", 0.3819, 0.9869, 0.7419], ["Mg", 0.6759, 0.6642, 0.9425], ["Ba", 0.8624, 0.4293, 0.8341], ["O", 0.855, 0.5316, 0.6517], ["Ba", 0.2688, 0.1484, 0.9527], ["O", 0.5366, 0.8562, 0.7628], ["Mg", 0.7125, 0.8743, 0.9004], ["Ba", 0.5066, 0.8735, 0.621]]}, "definitions": "The barrier for holes is the channel's valence edge less the insulator's, and that for electrons is the insulator's conduction edge less the channel's. By our own rule, the glass's valence edge passes over one filled level for every 20 anions, which in oxides usually puts it 0.2 to 0.7 eV under the highest, and with nitrogen can put it further. Its conduction edge passes over up to as many empty levels that are spread over fewer than ten atoms.", "run_times": ["r²SCAN and HSE06 on the channel's crystal (4 atoms): 11 s on 16 vCPUs (Intel Xeon).", "melt, quench and vibrations of the glass with PET-MAD, 6 runs (114 atoms): 1,290 to 1,494 s each on 4 vCPUs (Intel Xeon).", "r²SCAN relaxation of the glass in the DFT code, 6 runs (114 atoms): 246 to 1,101 s each on 16 vCPUs (Intel Xeon).", "levels of the glass in the DFT code, once with HSE06 and twice with dielectric-dependent PBE0, 6 runs (114 atoms): 448 to 761 s each on 16 vCPUs (Intel Xeon).", "melt and quench of the insulator on the channel with PET-MAD, 10 runs (297 atoms): 540 to 1,644 s each on 16 vCPUs (AMD EPYC, Intel Xeon).", "r²SCAN relaxation of the stack in the DFT code, 10 runs (387 atoms): 394 to 1,120 s each on 16 vCPUs (Intel Xeon)."]}